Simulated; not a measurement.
{"property": "adsorption energy beyond DFT", "adsorbate": "Hf(NMe2)4", "adsorbate_name": "tetrakis(dimethylamido)hafnium", "adsorbate_formula": "C8H24HfN4", "surface": "Ru(0001), with a full layer of H in fcc hollows", "series": ["Adsorption of compounds of Hf on Ru(0001), with a full layer of H in fcc hollows, changing the ligands", "Adsorption of the compounds M(NMe2)4 on Ru(0001), with a full layer of H in fcc hollows, changing the central atom M", "Adsorption of Hf(NMe2)4 on Ru(0001), changing how the surface is ended"], "definition": "The energy of the slab with one adsorbate, less those of the relaxed clean slab and the free adsorbate, so that a negative one means binding. It has no zero-point, thermal or spin–orbit term.", "slab": "The slab was cut from the bulk crystal, with 4 atomic layers. The lowest 2 are held at the bulk's places. Its cell has 64 Ru and 16 H, and one adsorbate on one side, which is 0.99 per nm².", "structures": "A value beyond DFT is from single points on r²SCAN+rVV10's lattice and structures, and not at its own minimum. The structure with the adsorbate is the lowest found in which it stays whole, from poses that learned potentials proposed. No atom of it is within bonding distance of the surface, and it has no ordinary hydrogen bond.", "methods": {"RPA": "Exact exchange and the RPA's correlation on PBEsol's orbitals, with PAW, cutoffs of 570 eV for the orbitals and 200 eV for the response, and the DFT code's own corrections for that cutoff and for the mesh. It takes the whole slab, without spin, in a cell 26 Å high, with a shifted 2×2 mesh, and the free adsorbate in a box. The slab has Fermi–Dirac smearing of 0.1 eV.", "the functionals": "Plane-wave PAW DFT, with a dipole correction and Gaussian smearing of 0.2 eV, extrapolated to none. r²SCAN+rVV10 relaxed the slabs at a cutoff of 570 eV with a shifted 2×2 mesh, and their energies are single points with a shifted 3×3 mesh. rev-vdW-DF2 and vdW-DF2 each relaxed the lowest structure and its references again, with no search of its own (so a looser form may be lower in it) and with the slab scaled to its own lattice, at 510 eV (570 for vdW-DF2). The free adsorbate is in a box, at Γ with 0.01 eV of smearing, relaxed from a conformer that the learned potential OrbMol chose. The DFT code's cutoffs are the middle of a smooth edge, and its single points have its search for lower electronic states. The slab's runs have no spin."}, "known_errors": {"beyond DFT": "This sort of face and adsorbate is unchecked against measurements. Against 16 measured energies of NH₃ and small organic molecules on Cu, Ag, Au and Pt, RPA erred by 0.12 eV (18%) on average, and missed our marks for changes between like cases; r²SCAN+rVV10 erred by 0.22 eV (31%) in the same cases. In tests of convergence alone, a finer mesh or a higher response cutoff moved the RPA by 0.01 eV (1%) on average.", "the functionals": "This sort of face wasn't checked against measurements. On others r²SCAN+rVV10 mostly bound small adsorbates too strongly, with mean errors of 23% for atoms, radicals and CO on bare metals, 31% for other molecules there and 41% on bare conducting compounds. Against the RPA on its own structures, on Cu, Ru, Mo and TiN, r²SCAN+rVV10 bound molecules more strongly by 0.42 eV on average (44%, in 38 cases), and atoms and radicals by 0.45 eV (12%, in 17). rev-vdW-DF2 did so by 21% and 13%. In 70 random cases, two searches that were at least as thorough as this one differed by over 0.05 eV in five (by up to 1.2 eV, or about 50%), and in a sixth only one of them found a minimum with the molecule whole. So a lower structure is missed in a few per cent or more. In 25 cases, 1.3 to 2 times the area moved the energy by 0.02 eV on average (1%), and 0.19 at most. On ten metallic faces two more held layers moved CO's and O's energies by 0.06 eV on average (2%), and by 0.13 at most."}, "notes": ["In r²SCAN+rVV10 the search also met a lower product of a reaction, so the whole adsorbate is at best metastable."], "adsorption_energy_eV": {"RPA": -0.59, "r²SCAN+rVV10": -1.17, "rev-vdW-DF2": -0.94, "vdW-DF2": -0.81}, "agreement": "All the methods agree on the sign.", "structure": {"about": "In Å, from the slab's nearest atom, with z along the outward normal.", "cell_ang": [[10.788, 0.0, 0.0], [-5.394, 9.343, 0.0], [0.0, 0.0, 31.0]], "adsorbate": ["Hf 2.67 1.61 2.73", "C -0.20 1.17 2.77", "N 1.00 0.43 2.46", "C 0.75 -0.99 2.55", "H -0.99 1.00 2.02", "H -0.61 0.89 3.76", "H -0.02 2.25 2.79", "H 0.48 -1.28 3.58", "H 1.62 -1.57 2.24", "H -0.08 -1.29 1.89", "C 3.79 4.32 2.82", "N 2.53 3.64 2.57", "C 1.44 4.58 2.60", "H 3.75 4.92 3.74", "H 4.61 3.61 2.93", "H 4.05 4.99 1.99", "H 0.50 4.11 2.29", "H 1.62 5.41 1.90", "H 1.30 5.01 3.60", "C 2.63 0.31 5.46", "N 2.63 1.59 4.77", "C 2.57 2.68 5.71", "H 2.64 -0.52 4.75", "H 1.73 0.19 6.08", "H 3.50 0.20 6.12", "H 2.54 3.64 5.20", "H 1.68 2.61 6.36", "H 3.44 2.69 6.39", "C 4.52 -0.73 2.67", "N 4.50 0.70 2.42", "C 5.83 1.24 2.57", "H 3.53 -1.17 2.58", "H 5.16 -1.25 1.93", "H 4.91 -0.97 3.67", "H 5.88 2.27 2.20", "H 6.16 1.22 3.62", "H 6.56 0.66 1.99"], "nearest_atoms_of_the_slab": ["H 0.00 0.00 0.00", "H 5.44 -0.01 0.00", "H 2.73 4.69 0.00", "H 6.77 2.35 0.01", "H 1.38 -2.34 0.01", "H 0.01 4.67 0.01", "H 5.43 4.67 0.02", "H -1.32 2.35 0.02", "H 4.07 -2.34 0.02", "H 1.38 7.02 0.02", "H -1.34 -2.34 0.02", "H 8.12 -0.01 0.02", "H 4.09 2.37 0.04", "H 2.72 -0.04 0.03", "Ru 0.02 -1.56 -1.02", "Ru 1.37 5.46 -1.02", "H 1.35 2.36 0.04", "Ru 5.42 -1.55 -1.02", "Ru 6.77 0.78 -1.02", "Ru 4.07 5.46 -1.01", "Ru -1.33 0.78 -1.02", "Ru 5.42 3.12 -1.01", "Ru 4.07 0.78 -0.98", "Ru 2.72 -1.56 -1.01", "Ru 1.37 0.78 -0.98", "Ru 0.02 3.12 -1.01", "Ru 2.72 3.12 -0.99"]}, "run_times": ["the RPA on PBEsol's orbitals, in the DFT code (117 atoms): 288 s on one H100.", "the RPA on PBEsol's orbitals, in the DFT code (80 atoms): 214 s on one H200.", "the RPA on PBEsol's orbitals, for the free adsorbate, in the DFT code (37 atoms): 140 s on one H200."]}